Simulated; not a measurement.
{"molecule": "[LiH]2", "what": "The cross section and rate for the ionisation of lithium hydride dimer by electrons, with its polarisability, in the gas", "formula": "H2Li2", "about": "Each species is calculated as one molecule in vacuum, in its lowest form found. Molecules are chosen to fill series, and some have never been made.", "series": ["The ions of the dimer of LiX, in the gas"], "method": {"structure": "The lowest form found of the neutral, a singlet, from starts that the learned potential OrbMol-v2 proposed. It was relaxed in ωB97X-D3(BJ), in PySCF.", "cross_section": "The binary-encounter-Bethe (BEB) model of Kim and Rudd (Phys. Rev. A 50, 3954), a formula with no fitted constant, on the binding and kinetic energies of Hartree–Fock orbitals from PySCF 2.15.1. Those are in def2-TZVP. The level with the largest share (100%) of the orbital that ωB97X-D3(BJ)'s ion lacks is moved to ωB97M-V's vertical ionisation energy, as is any that lies above that, and the others keep Hartree–Fock's energies, which are often too deep. The rates depend strongly on those levels, so they're rougher than the peak. It's the total over all the ions that a collision gives, but leaves out excitation followed by autoionisation. Orbitals of like energies are listed together.", "on_G₀W₀'s_levels": "The same sum, on ωB97X-D3(BJ)'s orbitals in that basis, with their binding energies from PySCF's G₀W₀ (density-fitted, by analytic continuation), and with no level moved. Each estimates a band of the photoelectron spectrum, without spin–orbit coupling, though beyond about 20 eV a real band often breaks up into satellites. Levels that DFT puts deeper than 40 eV only keep DFT's energies, and are marked so. A level's make-up is Löwdin's, in the free atoms' orbitals.", "dipole_and_polarisability": "ωB97M-V without its VV10 term, in PySCF, with all electrons in x2c-TZVPPall and diffuse functions. The polarisability is the electronic part alone, from the dipole in small static fields."}, "checks_against_measurements": ["On 13 measured peak cross sections of main-group molecules (etchants, CO2 and halides of Si, Ga, Ge and Sn), BEB on Hartree–Fock's levels is off by a mean of 1.54 Å² (20.6%), and it misses the limits that were set beforehand (20% in values, 50% in their differences, and 85% of those with the right sign). Its mean signed error is -9.8%, and its largest is 3.71 Å². Its differences between related molecules are 38% off, and 10 of the 11 that are clearly not zero have the right sign. On those 13, BEB on G₀W₀'s levels is off by 22.7%, and misses the limits too. On 7 more (alcohols, oxides of nitrogen and C2H2), which are too few to judge, the two are off by 12.5% and 20.6%, or 16.1% and 19.5% with a rough value for SiMe4.", "The rates, and the cross sections away from the peak, aren't checked.", "On 240 measured photoelectron bands up to 20 eV, of 50 small closed-shell molecules with no metal (matched in order), G₀W₀ is off by a mean of 0.24 eV (1.6%) and at most 1.0 eV, which passes the limit of 3% that was set beforehand. On 58 measured first bands of closed shells, many with heavy atoms, G₀W₀ is off by a mean of 0.15 eV (1.3%) and at most 0.5 eV, which passes the limit of 3% that was set beforehand. Radicals' aren't checked.", "On 16 measured polarisabilities (of hydrides, halides, three metallocenes and OsO4), ωB97M-V is off by a mean of 0.31 Å³ (3.6%), which passes the limit of 6% that was set beforehand, as do its trends. It had no case like this one, so this counts as unchecked."], "vertical_ionisation_energy_eV": {"ωB97M-V": 8.37, "PBE0-D3(BJ)": 8.14, "r²SCAN-D4": 7.98, "B2GP-PLYP-D3(BJ)": 8.24, "CCSD(T)": 8.42}, "Hartree–Fock_orbitals_[binding_eV,kinetic_eV,electrons]": [[8.7, 10.8, 2, "moved to the ionisation energy"], [10.2, 11.7, 2], [65.7, 98.0, 4]], "BEB_cross_section_Å²": {"10 eV": 0.579, "12 eV": 1.6, "15 eV": 2.9, "20 eV": 4.27, "30 eV": 5.38, "50 eV": 5.54, "70 eV": 5.13, "100 eV": 4.5, "200 eV": 3.13, "500 eV": 1.68, "1000 eV": 0.987}, "its_peak": {"eV": 41, "Å²": 5.62}, "BEB_rate_coefficient_for_Maxwellian_electrons_m³_per_s": {"kT = 2 eV": {"value": 7.3e-16, "with_the_methods'_highest_and_lowest_ionisation_energies": [7.1e-16, 9.2e-16]}, "kT = 3 eV": {"value": 4.1e-15, "with_the_methods'_highest_and_lowest_ionisation_energies": [4e-15, 4.8e-15]}, "kT = 5 eV": {"value": 1.8e-14, "with_the_methods'_highest_and_lowest_ionisation_energies": [1.8e-14, 2e-14]}, "kT = 10 eV": {"value": 6.3e-14, "with_the_methods'_highest_and_lowest_ionisation_energies": [6.3e-14, 6.8e-14]}}, "on_G₀W₀'s_levels": {"G₀W₀_levels_[binding_eV,kinetic_eV,electrons,make-up]": [[8.4, 11.0, 2, "95% H 1s"], [9.8, 12.3, 2, "71% H 1s, 26% Li 2s"], [56.6, 97.9, 4, "100% Li 1s", "DFT's"]], "BEB_cross_section_Å²": {"10 eV": 0.589, "12 eV": 1.68, "15 eV": 3.0, "20 eV": 4.38, "30 eV": 5.49, "50 eV": 5.64, "70 eV": 5.24, "100 eV": 4.61, "200 eV": 3.22, "500 eV": 1.73, "1000 eV": 1.02}, "its_peak": {"eV": 41, "Å²": 5.72}, "BEB_rate_coefficient_for_Maxwellian_electrons_m³_per_s": {"kT = 2 eV": 7.5e-16, "kT = 3 eV": 4.2e-15, "kT = 5 eV": 1.9e-14, "kT = 10 eV": 6.5e-14}, "agreement": "Its first level, at 8.42 eV, is 1% above ωB97M-V's vertical ionisation energy. Its peak is 2% above that on Hartree–Fock's levels, and its rate at kT = 3 eV is 3% above theirs."}, "in_ωB97M-V": {"dipole_moment_D": 0.02, "mean_polarisability_Å³": 5.33}, "atoms_in_ωB97X-D3(BJ)_Å": "Li 0.000 0.000 0.000; H -0.462 1.678 -0.051; Li -2.017 0.983 0.313; H -1.556 -0.696 0.358", "run_times": ["ωB97X-D3(BJ) relaxations of a neutral species, with its vibrations, and its single points in four functionals and with spin–orbit coupling, and its ions at that structure, its Hartree–Fock orbitals and its dipole in small fields, in PySCF (4 atoms): 21 s on 4 vCPUs (Intel Xeon).", "ωB97X-D3(BJ) single points of a neutral and its cation, with the neutral's Hartree–Fock orbitals and G0W0 levels, in PySCF (4 atoms): 7 s on 4 vCPUs (AMD EPYC)."]}